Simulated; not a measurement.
{"subject": "Diffusion of one Mo adatom at a B step (with a triangular microfacet) of Co(0001)", "series": ["Adatoms at a B step (with a triangular microfacet) of Co(0001), in which the adatom changes", "Mo adatoms at a B step (with a triangular microfacet) of metals' close-packed faces, in which the substrate's metal changes"], "substrate": "The cell has Co₁₀₈ and one adatom, in 7.55 × 17.90 Å at 90°, and is 24.6 Å high. It was cut from the hcp crystal (a = 2.516 Å in RPBE, and r²SCAN+rVV10's c/a of 1.626), with close-packed rows along x, and its lowest 54 atoms are held. The slab is the vicinal (1 0 -1 8) face, whose straight steps have no kinks and lie only four or five rows apart. In RPBE the slab's moments of over 0.3 μB are all parallel. The clean slab was relaxed in each semilocal method, also from one random shake, which found nothing lower by over 0.02 eV. No other reconstruction was tried, whatever the real face does.", "method": {"RPBE": "Plane-wave PAW in the DFT code, with a cutoff of 420 eV (the middle of a smooth one), 4 × 2 k-points shifted off Γ, Gaussian smearing of 0.15 eV extrapolated to zero, and a dipole correction. Spin is collinear, with a free moment. Each site and saddle is converged to 0.03 eV/Å on DFT's own forces, and each saddle's DFT curvature along its path is negative or nearly zero, unless a doubt says otherwise. Forces had an SCF tolerance of 1e-6 eV an atom, which is looser than the default. Each energy had the default, and the program's search for lower electronic states. In a magnetic slab that search keeps the order of the slab's moments.", "r²SCAN+rVV10": "Converged in the same way at its own lattice constant (-2.1%), with a cutoff of 510 eV. Its points began at RPBE's, and it had no search of its own for other sites or paths.", "search": "The learned potential PET-OMat-S v1.0.0, corrected to this case's 105 RPBE points, proposed the structures. From 16 unlike places it found 9 sites and traced 10 paths between sites, and 2 exchanges with one surface atom, of which DFT followed the lowest if it came within about 0.6 eV of the hops. Every energy here is DFT's, but which sites a saddle joins, and the stability of each point in other directions, rest on that corrected potential.", "left_out": "The energies have no zero-point or thermal part, and no spin–orbit coupling. The cell is neutral, and the surface has no defects but those named."}, "known_errors": ["Against 5 measured barriers along steps, r²SCAN+rVV10's median error is 35% (0.27 eV), and against 10 measured Ehrlich–Schwoebel barriers it is 0.15 eV (120% of their mean size), with 0.68 eV the worst. PBEsol's are 39% and 136%, and RPBE's 30% and 98%. Always guessing the median measured value would err by 18% and 0.05 eV (44%), so both miss our marks. It was noticed afterwards that one measured descent probably counts from a trap at the step's brink. Counted so, r²SCAN+rVV10's median error falls to 0.10 eV (85%), which still misses. Real steps have kinks, at which descent can be easier. On flat faces, mostly of metals, r²SCAN+rVV10's barriers have a median error of 26% against 87 measurements, which misses our mark of 20%.", "Against 26 measured adsorption energies of metal atoms, nearly all on metals, r²SCAN+rVV10's median error is 26% (0.53 eV; always guessing the measured median gives 15%), and it binds too strongly in 21. That misses our mark of 10%.", "A harder search from other starts, begun on another potential, was made for 7 random cases of this sort (1 slower one had not ended, and may do worse). It changed none of 27 barriers by over 0.03 eV, and 1 more had a value in only one of the searches. Rearranged structures are only met by chance, and it met one over 0.1 eV below the usual search's lowest in none of those cases.", "In 4 random cases at steps, one more layer with a finer k-mesh and more vacuum changed barriers by a mean of 0.02 eV (4% of their mean size) and at most 0.05 eV, and adsorption energies by a mean of 0.01 eV (1% or less of their mean size) and at most 0.01 eV. It changed one case's Ehrlich–Schwoebel barriers by more, from +0.09 to -0.06 eV by a hop, and from -0.07 to -0.16 by exchange. Wider terraces weren't tried. "], "meanings": "An adsorption energy is from the clean slab and the free atom, and is negative where the atom binds. The terrace's hop runs along the step, between the first and second rows behind the edge's own. A barrier for descending counts from the lowest site at the brink, or from the terrace's if the brink has none. An Ehrlich–Schwoebel barrier is the descent's saddle less that of the terrace's hop. In an exchange the adatom takes the place of an atom of the edge, and pushes it out to the step's foot. Exchange on the terrace and along the foot isn't covered, though on some (100) faces it is the terrace's easier move.", "doubts": ["Some of these results are doubtful; see the notes after them."], "energies_eV": {"barrier for hopping on the terrace": {"RPBE": 0.276, "r²SCAN+rVV10": 0.238}, "barrier for hopping along the step's foot": {"RPBE": 0.301, "r²SCAN+rVV10": 0.204}, "barrier for descending by a hop": {"RPBE": 0.757, "r²SCAN+rVV10": 0.547}, "Ehrlich–Schwoebel barrier, by a hop": {"RPBE": 0.62, "r²SCAN+rVV10": 0.444}, "barrier for descending by exchange": {"RPBE": 0.124, "r²SCAN+rVV10": 0.097}, "Ehrlich–Schwoebel barrier, by exchange": {"RPBE": -0.013, "r²SCAN+rVV10": -0.006}, "energy at the step's foot, from the terrace": {"RPBE": -0.649, "r²SCAN+rVV10": -0.807}, "adsorption energy at the step's foot": {"RPBE": -4.064, "r²SCAN+rVV10": -4.108}}, "rates_per_second": {"about": "At 25, 100, 250 and 400 °C, for crossing one copy of that saddle from the site that its barrier counts from, by transition-state theory with no tunnelling or recrossing. Every method takes RPBE's prefactors, which treat the adatom alone, on a held slab, as a quantum harmonic oscillator. The prefactors haven't been checked against measurements, and an error of 0.1 eV in a barrier changes a rate 49-fold at 25 °C and 5.6-fold at 400 °C.", "hopping on the terrace": {"prefactor": "3.2e12, 3.1e12, 3.1e12, 3.1e12 (from vibrations of 3.1, 3.2 and 6.4 THz at the site, and 3.5 and 6.0 THz across the saddle)", "RPBE": "6.8e7, 5.9e8, 6.9e9, 2.7e10", "r²SCAN+rVV10": "3.0e8, 1.9e9, 1.6e10, 5.2e10"}, "hopping along the step's foot": {"prefactor": "1.7e12, 1.7e12, 1.7e12, 1.7e12 (from vibrations of 1.9, 3.3 and 5.1 THz at the site, and 4.2 and 4.5 THz across the saddle)", "RPBE": "1.4e7, 1.5e8, 2.1e9, 9.4e9", "r²SCAN+rVV10": "6.0e8, 3.0e9, 1.8e10, 5.0e10"}, "descending by a hop": {"prefactor": "4.6e12, 4.5e12, 4.5e12, 4.5e12 (from vibrations of 2.8, 3.3 and 6.1 THz at the site, and 3.0 and 4.2 THz across the saddle)", "RPBE": "7.3e-1, 2.7e2, 2.3e5, 9.6e6", "r²SCAN+rVV10": "2.6e3, 1.9e5, 2.4e7, 3.6e8"}, "descending by exchange": {"prefactor": "3.2e12, 3.1e12, 3.1e12, 3.1e12 (assumed to be that for hopping on the terrace, so these rates may be tenfold off or more)", "RPBE": "2.5e10, 6.7e10, 2.0e11, 3.7e11", "r²SCAN+rVV10": "7.3e10, 1.5e11, 3.6e11, 5.9e11"}}, "sites_and_saddles_in_RPBE": {"terrace site": {"nearest_neighbours_A": "3 Co at 2.22", "distance_beyond_the_edge's_row_A": -3.56, "height_over_the_edge's_row_A": 1.71, "most_displaced_atom_of_the_slab": "Co, by 0.11 Å", "adatom's_Bader_charge_e": 0.37, "adatom's_Hirshfeld_moment_muB_along_the_top_layer's": -0.93, "change_in_the_work_function_eV": -0.45, "atoms_around_the_adatom_A": "Mo 0.00 0.00 0.00; Co 0.00 1.86 -1.22; Co 1.33 -0.39 -1.74; Co -1.33 -0.39 -1.74; Co 0.00 -2.45 -2.21; Co 2.51 1.75 -1.24; Co -2.51 1.75 -1.24; Co 0.00 0.82 -3.54; Co 1.27 3.88 -0.86; Co -1.27 3.88 -0.86; Co 3.77 -0.34 -1.76; Co 2.52 -2.46 -2.26; Co -2.52 -2.46 -2.26"}, "saddle on the terrace": {"energy_over_the_terrace_site_eV": 0.276, "nearest_neighbours_A": "2 Co at 2.19, 1 Co at 2.42", "distance_beyond_the_edge's_row_A": -3.07, "height_over_the_edge's_row_A": 1.74, "most_displaced_atom_of_the_slab": "Co, by 0.15 Å", "adatom's_Bader_charge_e": 0.34, "adatom's_Hirshfeld_moment_muB_along_the_top_layer's": -1.12, "change_in_the_work_function_eV": -0.45, "adatom's_rough_share_of_the_motion_along_the_path": 0.81, "atoms_around_the_adatom_A": "Mo 0.00 0.00 0.00; Co -0.46 -0.91 -1.93; Co 0.95 1.41 -1.37; Co -1.61 1.26 -1.29; Co 2.10 -0.80 -1.84; Co -0.37 3.40 -0.99; Co -2.92 -0.81 -1.88; Co 0.88 0.35 -3.67; Co 0.87 -2.93 -2.39; Co 3.42 1.30 -1.40; Co -1.64 0.35 -3.67; Co -0.37 2.48 -3.18; Co -1.65 -2.94 -2.40; Co 2.17 3.42 -1.00"}, "site at the brink": {"energy_over_the_terrace_site_eV": 0.139, "nearest_neighbours_A": "2 Co at 2.21, 1 Co at 2.27", "distance_beyond_the_edge's_row_A": -1.42, "height_over_the_edge's_row_A": 1.71, "most_displaced_atom_of_the_slab": "Co, by 0.10 Å", "adatom's_Bader_charge_e": 0.33, "adatom's_Hirshfeld_moment_muB_along_the_top_layer's": -1.09, "change_in_the_work_function_eV": -0.45, "atoms_around_the_adatom_A": "Mo 0.00 0.00 0.00; Co -1.34 -0.36 -1.73; Co 1.34 -0.36 -1.73; Co 0.00 1.83 -1.34; Co 0.00 -2.41 -2.21; Co 2.51 1.76 -1.31; Co -2.51 1.76 -1.31; Co 0.00 0.86 -3.54; Co -2.53 -2.43 -2.25; Co 2.53 -2.43 -2.25; Co -3.77 -0.30 -1.76"}, "saddle of the descent by a hop": {"energy_over_the_terrace_site_eV": 0.896, "nearest_neighbours_A": "2 Co at 2.19", "distance_beyond_the_edge's_row_A": 0.86, "height_over_the_edge's_row_A": 1.5, "most_displaced_atom_of_the_slab": "Co, by 0.09 Å", "adatom's_Bader_charge_e": 0.33, "adatom's_Hirshfeld_moment_muB_along_the_top_layer's": -2.54, "change_in_the_work_function_eV": -0.43, "adatom's_rough_share_of_the_motion_along_the_path": 0.97, "atoms_around_the_adatom_A": "Mo 0.00 0.00 0.00; Co 1.35 -0.51 -1.65; Co -1.35 -0.51 -1.65; Co 0.00 -2.55 -2.04; Co 0.00 0.76 -3.29; Co 3.77 -0.47 -1.64; Co -2.52 -2.59 -2.09; Co 2.52 -2.59 -2.09"}, "saddle of the descent by exchange": {"energy_over_the_terrace_site_eV": 0.263, "nearest_neighbours_A": "3 Co at 2.27", "distance_beyond_the_edge's_row_A": -0.63, "height_over_the_edge's_row_A": 0.99, "most_displaced_atom_of_the_slab": "Co, by 1.38 Å, with its neighbours 1 Mo at 2.27, 2 Co at 2.34 Å", "adatom's_Bader_charge_e": 0.35, "adatom's_Hirshfeld_moment_muB_along_the_top_layer's": -1.08, "change_in_the_work_function_eV": -0.24, "adatom's_rough_share_of_the_motion_along_the_path": 0.48, "atoms_around_the_adatom_A": "Mo 0.00 0.00 0.00; Co -1.34 -1.32 -1.27; Co 1.34 -1.32 -1.27; Co 0.00 2.20 -0.58; Co 2.46 0.89 -0.80; Co -2.46 0.89 -0.80; Co 0.00 -0.04 -2.89; Co 1.28 2.11 -2.54; Co -1.27 2.11 -2.54; Co 0.00 -3.37 -1.74; Co -2.51 -0.06 -3.01; Co 2.51 -0.06 -3.01; Co -3.77 -1.19 -1.24"}, "site at the step's foot": {"energy_over_the_terrace_site_eV": -0.649, "nearest_neighbours_A": "2 Co at 2.34, 1 Co at 2.36, 1 Co at 2.50, 1 Co at 2.51", "distance_beyond_the_edge's_row_A": 2.2, "height_over_the_edge's_row_A": -0.14, "most_displaced_atom_of_the_slab": "Co, by 0.13 Å", "adatom's_Bader_charge_e": 0.38, "adatom's_Hirshfeld_moment_muB_along_the_top_layer's": -1.11, "change_in_the_work_function_eV": -0.16, "atoms_around_the_adatom_A": "Mo 0.00 0.00 0.00; Co -1.29 1.18 -1.55; Co 1.30 1.18 -1.55; Co 0.00 -0.99 -2.14; Co -1.25 -2.14 -0.34; Co 1.26 -2.14 -0.34; Co -2.52 -0.92 -1.98; Co 2.52 -0.92 -1.98; Co 0.00 3.26 -1.10; Co 0.00 0.92 -3.69"}, "saddle along the step's foot": {"energy_over_the_terrace_site_eV": -0.348, "nearest_neighbours_A": "1 Co at 2.24, 1 Co at 2.25, 2 Co at 2.55", "distance_beyond_the_edge's_row_A": 2.08, "height_over_the_edge's_row_A": -0.04, "most_displaced_atom_of_the_slab": "Co, by 0.18 Å", "adatom's_Bader_charge_e": 0.41, "adatom's_Hirshfeld_moment_muB_along_the_top_layer's": -1.57, "change_in_the_work_function_eV": -0.2, "adatom's_rough_share_of_the_motion_along_the_path": 0.88, "atoms_around_the_adatom_A": "Mo 0.00 0.00 0.00; Co 0.00 1.40 -1.74; Co 0.00 -2.21 -0.43; Co -1.24 -0.80 -2.08; Co 1.24 -0.80 -2.09; Co -2.50 -1.97 -0.40; Co 2.50 -1.97 -0.40; Co -2.51 1.30 -1.60; Co 2.51 1.30 -1.60; Co -1.26 3.43 -1.21; Co 1.26 3.43 -1.21; Co 0.00 -2.99 -2.65; Co -1.27 1.06 -3.77; Co 1.27 1.06 -3.78"}}, "clean_surface": {"work_function_eV": {"RPBE": 4.44, "r²SCAN+rVV10": 4.71}, "largest_Hirshfeld_moment_of_an_atom_muB": {"RPBE": 1.9, "r²SCAN+rVV10": 2.01}}, "free_atom": {"moment_muB": {"RPBE": 6.0, "r²SCAN+rVV10": 6.0}}, "notes_on_the_results": {"doubts": ["The search in RPBE ended with a site or path that DFT hadn't converged and that might change a barrier."]}, "run_times": ["r²SCAN+rVV10 relaxation of a bulk metal in the DFT code (2 atoms): 14 s on 8 vCPUs (AMD EPYC).", "r²SCAN+rVV10 relaxation of a clean slab (108 atoms): 947 s on 16 vCPUs (AMD EPYC).", "RPBE relaxation of a bulk metal in the DFT code (2 atoms): 13 s on 8 vCPUs (AMD EPYC).", "RPBE relaxation of a clean slab, 2 runs (108 atoms): 73 to 461 s each on 16 vCPUs (AMD EPYC).", "search for sites and paths on the learned potential PET-OMat-S v1.0.0 (109 atoms): 420 s on 8 vCPUs (AMD EPYC).", "RPBE single points that steer the search in the DFT code, 10 runs (109 atoms): 274 to 781 s each on 16 vCPUs (AMD EPYC, Intel Xeon).", "search for sites and paths on the learned potential PET-OMat-S v1.0.0, corrected to the DFT points so far, 22 runs (109 atoms): 177 to 1,000 s each on 8 vCPUs (AMD EPYC, Intel Xeon).", "RPBE points that settle a minimum, and its search for lower states, in the DFT code, 5 runs (109 atoms): 650 to 1,433 s each on 16 vCPUs (AMD EPYC, Intel Xeon, Intel Xeon 6975P-C).", "RPBE points that settle a saddle, and its search for lower states, in the DFT code, 10 runs (109 atoms): 1,030 to 9,169 s each on 16 vCPUs (AMD EPYC, Intel Xeon).", "RPBE single point of a clean slab, with the search for lower states, in the DFT code (108 atoms): 435 s on 16 vCPUs (AMD EPYC).", "RPBE states of a free atom in the DFT code (1 atoms): 9 s on 8 vCPUs (AMD EPYC).", "RPBE single points for the adatom's vibrations in the DFT code, 6 runs (109 atoms): 749 to 1,516 s each on 16 vCPUs (AMD EPYC, AMD EPYC 9755, Intel Xeon, Intel Xeon 6975P-C).", "r²SCAN+rVV10 single point of a clean slab, with the search for lower states, in the DFT code (108 atoms): 1,013 s on 16 vCPUs (AMD EPYC).", "r²SCAN+rVV10 states of a free atom in the DFT code (1 atoms): 32 s on 8 vCPUs (AMD EPYC).", "r²SCAN+rVV10 points that settle a minimum, and its search for lower states, in the DFT code, 3 runs (109 atoms): 1,638 to 2,012 s each on 32 vCPUs (AMD EPYC 9755, Intel Xeon).", "r²SCAN+rVV10 points that settle a saddle, and its search for lower states, in the DFT code, 4 runs (109 atoms): 1,007 to 6,774 s each on 32 vCPUs (AMD EPYC, AMD EPYC 9755, Intel Xeon).", "r²SCAN+rVV10 single points that steer the search in the DFT code, 3 runs (109 atoms): 735 to 5,418 s each on 16 vCPUs (Intel Xeon).", "r²SCAN+rVV10 single points that steer the search in the DFT code (109 atoms): 60 s on one H100.", "r²SCAN+rVV10 points that settle a minimum, and its search for lower states, in the DFT code (109 atoms): 2,868 s on 16 vCPUs (AMD EPYC).", "r²SCAN+rVV10 points that settle a saddle, and its search for lower states, in the DFT code, 4 runs (109 atoms): 120 to 253 s each on one H100.", "r²SCAN+rVV10 points that settle a minimum, and its search for lower states, in the DFT code (109 atoms): 103 s on one H100."]}